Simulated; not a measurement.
{"material": "PtSeTe on MoSeTe", "family": "stacked monolayers of transition-metal dichalcogenides", "design": {"first": "MoSeTe", "second": "PtSeTe"}, "what": "The band offsets of one monolayer on another. The barrier for an electron is the second sheet's conduction edge less the first's, and for a hole the first's valence edge less the second's. Where a sheet's two faces are of different elements, the one named last faces the other sheet. A polar sheet's free structure may be given either way up. No sheet's stability was tested. Structures are Cartesian, in Å.", "method": "Each free sheet is relaxed in r²SCAN+rVV10 within its structure type, after a rough relaxation in PBEsol. Its band edges against the vacuum are HSE06's, with r²SCAN's shift by spin–orbit coupling. A slightly strained common cell, relaxed in r²SCAN+rVV10, adds the dipole that joining makes. It stands for a twisted or incommensurate stack, on which the spacing and binding depend. The sheets' mixing of states and screening of each other are left out, as are excitons, and an alloy is one ordered cell. All is in VASP, without spin polarisation.", "check_against_measurements": {"summary": "Five measured barriers for electrons, all between dichalcogenides of Mo, W or Pt, were missed by 0.07 eV on average, and the difference between two that share a sheet by 0.13 eV, against 0.29 for predicting no change. Three are differences of excitons' energies that neglect their binding, so are probably too small (Baranowski 2017, Catanzaro 2023, Zhao 2024), one is converted from a valence offset (Li 2021, with Goryca 2019's gaps), and the only one from tunnelling spectra was missed by 0.26 eV (Zhang 2025). No polar sheet, no sheet of Zr, Hf or Pd, and no gap or binding energy was checked.", "properties": {"barrier for electrons": {"bar": "missed, with only five measured junctions and four independent changes, where it asks for six of each (their error in a change was 0.13 eV, against 0.29 for predicting none)", "least_change_taken_as_resolved": "0.3 eV"}}, "failed": {"barrier for holes": "an error in a change of 1.12 eV, against a bar of 0.35 and 1.07 for predicting no change, mostly through three doubtful measurements among nine"}}, "caution": "Some of these results are doubtful; see the notes after them.", "first": {"name": "MoSeTe", "formula": "MoTeSe", "structure_type": "trigonal prisms, like MoS₂", "edges_against_the_facing_vacuum_eV": {"r2SCAN": {"valence": -4.926, "conduction": -3.547}, "HSE06": {"valence": -5.104, "conduction": -3.388}, "HSE06_with_spin_orbit_shift": {"valence": -4.988, "conduction": -3.395}}, "edges_in_this_cell's_zone": ["K", "K"], "gap_eV": 1.592, "least_direct_gap_eV": 1.592, "vacuum_rise_from_far_to_facing_side_eV": -0.82, "before_relaxing": {"symbols": ["Se", "Mo", "Te"], "cell": [[3.3536, 0.0, 0.0], [-1.6768, 2.904303, 0.0], [0.0, 0.0, 17.613473]], "positions": [[-0.0, 1.936202, 7.0], [0.0, 0.0, 8.674731], [-0.0, 1.936202, 10.613473]]}, "relaxed": {"symbols": ["Se", "Mo", "Te"], "cell": [[3.423682, 0.0, 0.0], [-1.711841, 2.964995, 0.0], [0.0, 0.0, 17.458476]], "positions": [[-0.0, 1.976664, 7.0], [-0.0, 0.0, 8.606471], [-0.0, 1.976664, 10.458476]]}}, "second": {"name": "PtSeTe", "formula": "PtTeSe", "structure_type": "octahedra, like CdI₂", "edges_against_the_facing_vacuum_eV": {"r2SCAN": {"valence": -4.976, "conduction": -3.849}, "HSE06": {"valence": -5.115, "conduction": -3.682}, "HSE06_with_spin_orbit_shift": {"valence": -4.844, "conduction": -3.713}}, "edges_in_this_cell's_zone": ["Γ", "0.82 Å⁻¹ from Γ"], "gap_eV": 1.131, "least_direct_gap_eV": 1.656, "vacuum_rise_from_far_to_facing_side_eV": -0.883, "before_relaxing": {"symbols": ["Se", "Pt", "Te"], "cell": [[3.6608, 0.0, 0.0], [-1.8304, 3.170346, 0.0], [0.0, 0.0, 17.188142]], "positions": [[-0.0, 2.113564, 7.0], [0.0, 0.0, 8.444454], [1.8304, 1.056782, 10.188142]]}, "relaxed": {"symbols": ["Se", "Pt", "Te"], "cell": [[3.832608, 0.0, 0.0], [-1.916304, 3.319136, 0.0], [0.0, 0.0, 16.727501]], "positions": [[-0.0, 2.212757, 7.0], [-0.0, 0.0, 8.309944], [1.916304, 1.106379, 9.727501]]}}, "alignment": "type I, with both carriers lowest in PtSeTe", "barriers_from_first_into_second_eV": {"electron": -0.209, "hole": -0.252}, "stack": {"principal_strains": [[-0.0151, -0.0151], [0.0159, 0.0159]], "spacing_A": 3.896, "rigid_binding_meV_per_A2": 15.6, "rise_of_second_sheet_by_the_dipole_eV": 0.108, "before_relaxing": {"symbols": ["Se", "Mo", "Te", "Se", "Mo", "Te", "Se", "Mo", "Te", "Se", "Mo", "Te", "Se", "Pt", "Te", "Se", "Pt", "Te", "Se", "Pt", "Te"], "cell": [[6.743628, 0.0, 0.0], [-3.371814, 5.840153, 0.0], [0.0, 0.0, 23.767977]], "positions": [[-0.0, 1.946718, 7.0], [0.0, 0.0, 8.606471], [-0.0, 1.946718, 10.458476], [-1.685907, 4.866795, 7.0], [-1.685907, 2.920076, 8.606471], [-1.685907, 4.866795, 10.458476], [3.371814, 1.946718, 7.0], [3.371814, 0.0, 8.606471], [3.371814, 1.946718, 10.458476], [1.685907, 4.866795, 7.0], [1.685907, 2.920076, 8.606471], [1.685907, 4.866795, 10.458476], [1.433938, 2.116718, 16.767977], [0.31, 4.063435, 15.458033], [-0.813938, 2.116717, 14.040476], [4.805752, 0.17, 16.767977], [3.681814, 2.116718, 15.458033], [2.557876, 0.17, 14.040476], [-1.937876, 4.063436, 16.767977], [0.31, 0.17, 15.458033], [2.557876, 4.063435, 14.040476]]}, "relaxed": {"symbols": ["Se", "Mo", "Te", "Se", "Mo", "Te", "Se", "Mo", "Te", "Se", "Mo", "Te", "Se", "Pt", "Te", "Se", "Pt", "Te", "Se", "Pt", "Te"], "cell": [[6.743628, 0.0, 0.0], [-3.371814, 5.840153, 0.0], [0.0, 0.0, 24.061107]], "positions": [[0.000872, 1.946718, 7.0], [-5.9e-05, -0.001562, 8.623752], [0.006391, 1.945528, 10.494544], [-1.685921, 4.86602, 7.000282], [5.058227, 2.919006, 8.625613], [-1.688318, 4.862918, 10.50218], [3.372257, 1.946696, 7.000911], [3.369116, 0.001075, 8.626309], [3.37326, 1.947694, 10.50669], [1.684794, 4.86747, 7.000176], [1.688472, 2.921535, 8.62477], [1.681208, 4.870853, 10.499318], [1.431155, 2.116398, 17.061107], [0.31016, 4.064185, 15.776888], [-0.82284, 2.118776, 14.400579], [4.807147, 0.168276, 17.060883], [3.681254, 2.116679, 15.784889], [2.562565, 0.174324, 14.394146], [-1.937232, 4.065158, 17.06059], [0.310573, 0.169985, 15.7747], [2.561432, 4.05693, 14.396756]]}}, "notes_on_the_results": {"warnings": ["One barrier is too near zero for this method to settle the type of alignment."]}, "run_times": ["r²SCAN+rVV10 relaxation of a free sheet in VASP, on 9×9 k-points (3 atoms): 276 s on 16 vCPUs (Intel Xeon).", "r²SCAN and HSE06 bands of a free sheet in VASP, on 18×18 k-points (3 atoms): 312 s on 16 vCPUs (Intel Xeon).", "r²SCAN bands of a free sheet with spin–orbit coupling in VASP, on 36×36 k-points (3 atoms): 416 s on 16 vCPUs (Intel Xeon).", "r²SCAN+rVV10 relaxation of a free sheet in VASP, on 8×8 k-points (3 atoms): 278 s on 16 vCPUs (AMD EPYC).", "r²SCAN and HSE06 bands of a free sheet in VASP, on 12×12 k-points (3 atoms): 87 s on 16 vCPUs (Intel Xeon).", "r²SCAN bands of a free sheet with spin–orbit coupling in VASP, on 24×24 k-points (3 atoms): 518 s on 16 vCPUs (AMD EPYC).", "r²SCAN+rVV10 search for the stack's spacing in VASP, on 3×3 k-points (21 atoms): 810 s on 16 vCPUs (AMD EPYC).", "r²SCAN+rVV10 relaxation of the stack in VASP, on 3×3 k-points (21 atoms): 388 s on 16 vCPUs (AMD EPYC).", "r²SCAN+rVV10 energy and dipole of the stack in VASP, on 3×3 k-points (21 atoms): 216 s on 16 vCPUs (AMD EPYC).", "r²SCAN+rVV10 energy and dipole of the stack's lower sheet in VASP, on 3×3 k-points (12 atoms): 169 s on 16 vCPUs (AMD EPYC).", "r²SCAN+rVV10 energy and dipole of the stack's upper sheet in VASP, on 3×3 k-points (9 atoms): 127 s on 16 vCPUs (Intel Xeon)."]}